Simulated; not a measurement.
{"formula": "C8H10BrNO", "space_group": "P-1", "property": "phonon spectrum", "method": {"name": "harmonic phonons by finite displacements in r²SCAN+rVV10", "program": "The DFT code for the forces and phonopy 4.13 for the interpolation, with our own scripts for the force constants and sums", "known_error": "In our tests of r²SCAN on insulators without moments, the highest optical frequency at Γ, without any longitudinal shift, was typically 1.3% from the measured one (91 crystals) and the entropy at 298 K 1.2% (62), with nine in ten within about 6 and 4%, but one soft polar mode was 30% too low."}, "notes": ["The force constants are from frozen waves at 8 distinct wavevectors, on a superlattice that is at least 10 Å across.", "The LO–TO splitting is from Born charges and ε∞ found by perturbation theory with r²SCAN.", "The optical frequencies at Γ are without the shift of the longitudinal modes.", "The sums over the modes are given whether or not the crystal survives to each temperature, and leave out anharmonicity and thermal expansion.", "The low modes, which move whole molecules or free atoms against one another, weren't tested against measurement.", "An instability between the calculated wavevectors could be missed, as could a weak one to a uniform strain.", "The Debye temperature is that of a Debye spectrum with the same mean frequency, and can lie far from the usual one, which rests on the sound waves.", "The dispersion's lines are in the reciprocal axes of the conventional cell, and run from Γ up to the wave that doubles the primitive cell. A point with * is interpolated, which is least sure for the lowest branches, and can make a real mode imaginary. At ζ = 0 the longitudinal modes have their shift for that direction. Only the lowest and the highest modes are listed, and … stands for the rest.", "Wavevectors q are in the reciprocal axes of the conventional cell.", "The remaining notes are on the crystal's structure and ground state.", "In a crystal of molecules, the gap in r²SCAN+rVV10 was typically 35 to 45% narrower than by G₀W₀ in our tests."], "caution": "Some of these results are doubtful; see the notes after them.", "values": {"has_imaginary_modes": null, "highest_frequency_cm-1": 3258, "optical_frequencies_at_gamma_cm-1": [54, 60, 65, 75, 76, 81, 89, 94, 111, 112, 123, 131, 140, 140, 148, 168, 177, 181, 184, 200, 208, 235, 246, 276, 285, 363, 364, 402, 425, 428, 430, 448, 459, 487, 495, 497, 500, 542, 548, 600, 608, 619, 620, 705, 705, 717, 723, 823, 825, 881, 883, 925, 940, 950, 955, 992, 998, 1015, 1017, 1021, 1025, 1040, 1040, 1098, 1099, 1105, 1112, 1131, 1133, 1148, 1149, 1187, 1189, 1199, 1199, 1293, 1293, 1326, 1327, 1354, 1371, 1385, 1386, 1443, 1448, 1468, 1469, 1475, 1478, 1508, 1509, 1521, 1521, 1594, 1601, 1610, 1615, 1617, 1621, 1652, 1655, 1671, 1682, 2896, 2930, 2983, 2984, 3013, 3016, 3083, 3084, 3133, 3134, 3156, 3156, 3167, 3167, 3181, 3181, 3208, 3214, 3241, 3242], "highest_longitudinal_frequency_at_gamma_cm-1": 3258, "frequencies_at_zone_boundary_cm-1": {"q = (0, 1/2, 1/2)": [22, 45, 49, 54, 61, 65, 69, 71, 74, 86, 91, 108, 121, 127, 131, 134, 144, 150, 159, 177, 183, 193, 202, 204, 235, 246, 276, 291, 364, 367, 403, 425, 429, 430, 449, 459, 486, 496, 496, 502, 542, 547, 602, 606, 619, 620, 702, 708, 719, 721, 824, 826, 882, 884, 925, 940, 949, 955, 993, 997, 1016, 1017, 1022, 1024, 1039, 1042, 1098, 1100, 1106, 1112, 1130, 1133, 1148, 1150, 1186, 1190, 1197, 1200, 1290, 1298, 1326, 1327, 1357, 1371, 1384, 1387, 1443, 1447, 1467, 1470, 1477, 1478, 1508, 1510, 1520, 1521, 1593, 1600, 1611, 1615, 1617, 1621, 1652, 1657, 1674, 1679, 2897, 2940, 2985, 2990, 3014, 3016, 3084, 3084, 3133, 3134, 3156, 3156, 3167, 3167, 3181, 3182, 3208, 3214, 3242, 3244], "q = (0, 1/2, 0)": [30, 42, 47, 52, 65, 69, 70, 72, 80, 87, 91, 102, 121, 125, 128, 138, 143, 148, 165, 171, 184, 186, 200, 204, 232, 252, 278, 286, 362, 372, 405, 424, 429, 430, 446, 462, 487, 496, 496, 500, 543, 547, 603, 607, 620, 620, 704, 705, 718, 722, 824, 825, 882, 884, 925, 940, 950, 954, 994, 997, 1015, 1018, 1021, 1025, 1039, 1042, 1099, 1099, 1107, 1112, 1132, 1133, 1148, 1149, 1186, 1188, 1199, 1199, 1290, 1303, 1326, 1327, 1357, 1372, 1384, 1386, 1443, 1447, 1467, 1470, 1477, 1481, 1508, 1511, 1519, 1522, 1595, 1600, 1611, 1614, 1616, 1621, 1652, 1659, 1672, 1678, 2897, 2950, 2983, 2988, 3013, 3016, 3083, 3084, 3133, 3134, 3156, 3156, 3167, 3167, 3181, 3182, 3208, 3214, 3240, 3244], "q = (0, 0, 1/2)": [36, 38, 40, 47, 58, 70, 73, 77, 78, 85, 90, 98, 117, 127, 133, 144, 146, 149, 162, 163, 191, 191, 197, 208, 236, 256, 277, 288, 362, 367, 406, 424, 428, 430, 447, 460, 487, 497, 497, 500, 542, 550, 602, 607, 619, 620, 702, 708, 718, 723, 823, 826, 882, 883, 925, 939, 950, 956, 992, 999, 1016, 1017, 1022, 1024, 1041, 1041, 1098, 1099, 1107, 1111, 1133, 1133, 1148, 1149, 1186, 1189, 1198, 1200, 1294, 1297, 1326, 1327, 1355, 1371, 1383, 1387, 1443, 1448, 1469, 1469, 1476, 1479, 1509, 1510, 1520, 1521, 1594, 1600, 1612, 1615, 1617, 1620, 1652, 1660, 1670, 1688, 2896, 2931, 2984, 3004, 3013, 3016, 3084, 3084, 3133, 3134, 3155, 3156, 3167, 3167, 3181, 3182, 3208, 3214, 3242, 3251], "q = (1/2, 0, 0)": [45, 48, 59, 62, 70, 76, 77, 80, 86, 92, 97, 109, 118, 119, 127, 134, 138, 143, 156, 163, 194, 196, 200, 209, 224, 253, 268, 280, 359, 367, 404, 421, 428, 433, 447, 460, 488, 494, 495, 499, 542, 546, 602, 602, 619, 620, 704, 710, 718, 723, 821, 826, 882, 883, 924, 939, 951, 956, 993, 997, 1017, 1018, 1022, 1022, 1037, 1038, 1099, 1100, 1104, 1108, 1134, 1134, 1148, 1149, 1184, 1187, 1200, 1204, 1289, 1294, 1326, 1327, 1356, 1374, 1387, 1389, 1443, 1448, 1463, 1475, 1476, 1478, 1510, 1514, 1519, 1521, 1588, 1593, 1612, 1615, 1619, 1619, 1654, 1659, 1677, 1688, 2897, 2936, 2977, 2989, 3014, 3016, 3083, 3083, 3132, 3135, 3156, 3156, 3167, 3167, 3182, 3182, 3208, 3214, 3240, 3245], "q = (1/2, 0, 1/2)": [47, 48, 48, 60, 73, 77, 78, 83, 84, 89, 91, 106, 118, 129, 130, 134, 137, 138, 158, 162, 192, 196, 201, 208, 229, 250, 270, 279, 362, 363, 401, 426, 430, 430, 449, 459, 488, 493, 495, 499, 541, 546, 602, 602, 619, 621, 707, 707, 720, 723, 820, 827, 882, 883, 924, 940, 949, 957, 993, 997, 1017, 1018, 1022, 1023, 1037, 1038, 1099, 1100, 1103, 1110, 1134, 1134, 1148, 1150, 1186, 1186, 1200, 1203, 1289, 1293, 1326, 1327, 1357, 1373, 1387, 1390, 1443, 1447, 1464, 1474, 1477, 1478, 1509, 1516, 1518, 1521, 1590, 1591, 1612, 1616, 1616, 1623, 1652, 1659, 1678, 1688, 2897, 2934, 2978, 2990, 3014, 3016, 3083, 3083, 3132, 3135, 3156, 3156, 3167, 3167, 3182, 3182, 3208, 3214, 3242, 3242], "q = (1/2, 1/2, 1/2)": [48, 48, 56, 60, 60, 70, 73, 82, 86, 89, 100, 107, 122, 126, 127, 137, 140, 144, 156, 160, 193, 196, 200, 207, 222, 254, 268, 281, 360, 366, 405, 421, 430, 431, 448, 459, 487, 494, 495, 499, 542, 547, 599, 604, 620, 621, 707, 707, 719, 723, 819, 828, 881, 883, 924, 939, 951, 955, 990, 999, 1017, 1018, 1022, 1023, 1037, 1038, 1098, 1102, 1105, 1109, 1133, 1135, 1148, 1149, 1186, 1186, 1198, 1204, 1290, 1292, 1326, 1326, 1359, 1372, 1387, 1390, 1443, 1447, 1465, 1475, 1475, 1479, 1510, 1514, 1519, 1522, 1588, 1593, 1612, 1614, 1617, 1619, 1655, 1660, 1681, 1684, 2897, 2934, 2978, 2988, 3015, 3016, 3083, 3083, 3132, 3135, 3156, 3156, 3167, 3167, 3182, 3182, 3208, 3214, 3240, 3246], "q = (1/2, 1/2, 0)": [51, 53, 59, 60, 65, 76, 80, 80, 85, 88, 90, 100, 117, 120, 132, 136, 140, 147, 157, 163, 191, 197, 200, 208, 228, 250, 271, 278, 362, 363, 401, 424, 427, 434, 449, 459, 487, 494, 495, 499, 541, 547, 599, 604, 621, 621, 704, 710, 717, 724, 820, 828, 880, 884, 924, 939, 952, 954, 990, 999, 1016, 1019, 1022, 1022, 1037, 1038, 1099, 1101, 1103, 1110, 1133, 1134, 1148, 1150, 1184, 1188, 1201, 1202, 1290, 1291, 1325, 1326, 1360, 1371, 1387, 1390, 1443, 1447, 1465, 1473, 1478, 1478, 1509, 1516, 1518, 1522, 1590, 1592, 1610, 1616, 1617, 1622, 1652, 1661, 1680, 1684, 2897, 2934, 2979, 2989, 3014, 3016, 3083, 3083, 3132, 3135, 3156, 3156, 3167, 3167, 3182, 3182, 3208, 3214, 3241, 3243]}, "dispersion_cm-1": {"(ζ, 0, 0)": {"ζ = 0": [0, 0, 0, 54, 60, 66, 75, 76, 81, 90, 94, 111, 112, 129, 131, 140, 141, "…", 3182, 3208, 3214, 3241, 3249], "ζ = 1/4*": [32, 36, 51, 56, 64, 71, 74, 77, 84, 90, 92, 103, 123, 125, 131, "…", 3182, 3208, 3214, 3240, 3247], "ζ = 1/2": [45, 47, 59, 62, 71, 76, 77, 80, 86, 92, 97, 109, 118, 119, 127, "…", 3182, 3182, 3208, 3214, 3240, 3245]}, "(0, ζ, 0)": {"ζ = 0": [0, 0, 0, 54, 60, 68, 75, 78, 81, 89, 94, 112, 112, 126, 131, 140, 140, "…", 3181, 3208, 3214, 3241, 3243], "ζ = 1/4*": [17, 28, 42, 50, 61, 66, 70, 76, 81, 90, 93, 109, 117, 122, 130, "…", 3182, 3208, 3214, 3241, 3243], "ζ = 1/2": [30, 42, 47, 52, 65, 69, 70, 72, 80, 87, 91, 102, 121, 125, 128, "…", 3182, 3208, 3214, 3240, 3244]}, "(0, 0, ζ)": {"ζ = 0": [0, 0, 0, 54, 60, 65, 75, 76, 81, 89, 94, 111, 112, 128, 131, 140, 144, "…", 3182, 3208, 3214, 3241, 3253], "ζ = 1/4*": [19, 21, 40, 53, 56, 64, 68, 78, 82, 89, 94, 102, 116, 128, 131, "…", 3182, 3208, 3214, 3242, 3252], "ζ = 1/2": [36, 38, 40, 47, 57, 70, 73, 77, 78, 85, 90, 98, 117, 127, 133, "…", 3182, 3208, 3214, 3242, 3251]}}, "density_of_states": {"bin_width_cm-1": 200, "percent_of_modes": [18, 6, 10, 6, 8, 14, 7, 9, 6, 0, 0, 0, 0, 0, 3, 10, 3]}, "mean_frequency_cm-1": 1180, "mean_frequency_by_element_cm-1": {"C": 855, "H": 1665, "O": 478, "N": 726, "Br": 76}, "debye_temperature_of_the_mean_frequency_K": 2263, "widest_gap_cm-1": 1202, "branch_groups": [{"branches": 24, "range_cm-1": [0, 212], "kinetic_energy_percent": {"C": 43, "Br": 25, "H": 15, "O": 12}}, {"branches": 1, "range_cm-1": [222, 236], "kinetic_energy_percent": {"H": 33, "C": 30, "N": 19, "O": 16}}, {"branches": 1, "range_cm-1": [245, 260], "kinetic_energy_percent": {"C": 41, "H": 23, "N": 18, "O": 17}}, {"branches": 2, "range_cm-1": [268, 296], "kinetic_energy_percent": {"N": 37, "C": 36, "H": 25}}, {"branches": 2, "range_cm-1": [359, 372], "kinetic_energy_percent": {"C": 51, "H": 25, "N": 16}}, {"branches": 1, "range_cm-1": [400, 406], "kinetic_energy_percent": {"C": 50, "O": 22, "H": 17, "N": 11}}, {"branches": 3, "range_cm-1": [421, 434], "kinetic_energy_percent": {"C": 62, "H": 25}}, {"branches": 1, "range_cm-1": [446, 449], "kinetic_energy_percent": {"H": 92}}, {"branches": 1, "range_cm-1": [459, 462], "kinetic_energy_percent": {"H": 95}}, {"branches": 4, "range_cm-1": [486, 505], "kinetic_energy_percent": {"C": 60, "H": 22}}, {"branches": 2, "range_cm-1": [540, 550], "kinetic_energy_percent": {"C": 56, "N": 24, "H": 14}}, {"branches": 2, "range_cm-1": [599, 608], "kinetic_energy_percent": {"C": 60, "O": 24, "H": 16}}, {"branches": 2, "range_cm-1": [619, 621], "kinetic_energy_percent": {"C": 66, "H": 30}}, {"branches": 2, "range_cm-1": [702, 710], "kinetic_energy_percent": {"C": 63, "H": 37}}, {"branches": 2, "range_cm-1": [717, 724], "kinetic_energy_percent": {"C": 76, "H": 11}}, {"branches": 2, "range_cm-1": [819, 829], "kinetic_energy_percent": {"H": 72, "C": 28}}, {"branches": 2, "range_cm-1": [880, 884], "kinetic_energy_percent": {"C": 66, "H": 15, "N": 14}}, {"branches": 1, "range_cm-1": [924, 925], "kinetic_energy_percent": {"H": 72, "C": 27}}, {"branches": 1, "range_cm-1": [939, 940], "kinetic_energy_percent": {"H": 75, "C": 24}}, {"branches": 2, "range_cm-1": [949, 957], "kinetic_energy_percent": {"H": 73, "C": 26}}, {"branches": 2, "range_cm-1": [990, 1001], "kinetic_energy_percent": {"H": 49, "C": 41}}, {"branches": 4, "range_cm-1": [1015, 1025], "kinetic_energy_percent": {"C": 58, "H": 42}}, {"branches": 2, "range_cm-1": [1037, 1042], "kinetic_energy_percent": {"H": 50, "C": 49}}, {"branches": 4, "range_cm-1": [1097, 1113], "kinetic_energy_percent": {"H": 55, "C": 40}}, {"branches": 2, "range_cm-1": [1130, 1135], "kinetic_energy_percent": {"H": 75, "C": 18}}, {"branches": 2, "range_cm-1": [1147, 1151], "kinetic_energy_percent": {"H": 75, "N": 15, "C": 10}}, {"branches": 2, "range_cm-1": [1184, 1190], "kinetic_energy_percent": {"H": 81, "C": 18}}, {"branches": 2, "range_cm-1": [1197, 1204], "kinetic_energy_percent": {"C": 55, "H": 38}}, {"branches": 2, "range_cm-1": [1288, 1303], "kinetic_energy_percent": {"C": 70, "H": 28}}, {"branches": 2, "range_cm-1": [1325, 1327], "kinetic_energy_percent": {"H": 73, "C": 25}}, {"branches": 1, "range_cm-1": [1354, 1360], "kinetic_energy_percent": {"H": 67, "C": 33}}, {"branches": 1, "range_cm-1": [1371, 1374], "kinetic_energy_percent": {"H": 67, "C": 32}}, {"branches": 2, "range_cm-1": [1383, 1390], "kinetic_energy_percent": {"C": 93}}, {"branches": 2, "range_cm-1": [1443, 1449], "kinetic_energy_percent": {"H": 93}}, {"branches": 4, "range_cm-1": [1463, 1482], "kinetic_energy_percent": {"H": 61, "C": 37}}, {"branches": 4, "range_cm-1": [1508, 1523], "kinetic_energy_percent": {"H": 62, "C": 32}}, {"branches": 2, "range_cm-1": [1588, 1601], "kinetic_energy_percent": {"H": 93}}, {"branches": 4, "range_cm-1": [1610, 1623], "kinetic_energy_percent": {"C": 60, "H": 37}}, {"branches": 2, "range_cm-1": [1651, 1661], "kinetic_energy_percent": {"C": 56, "H": 41}}, {"branches": 2, "range_cm-1": [1670, 1694], "kinetic_energy_percent": {"C": 67, "O": 26}}, {"branches": 1, "range_cm-1": [2896, 2897], "kinetic_energy_percent": {"H": 91}}, {"branches": 1, "range_cm-1": [2930, 2962], "kinetic_energy_percent": {"H": 93}}, {"branches": 4, "range_cm-1": [2977, 3016], "kinetic_energy_percent": {"H": 96}}, {"branches": 2, "range_cm-1": [3083, 3084], "kinetic_energy_percent": {"H": 91}}, {"branches": 2, "range_cm-1": [3132, 3135], "kinetic_energy_percent": {"H": 90}}, {"branches": 2, "range_cm-1": [3155, 3156], "kinetic_energy_percent": {"H": 92}}, {"branches": 2, "range_cm-1": [3167, 3167], "kinetic_energy_percent": {"H": 92}}, {"branches": 2, "range_cm-1": [3181, 3182], "kinetic_energy_percent": {"H": 91}}, {"branches": 2, "range_cm-1": [3208, 3214], "kinetic_energy_percent": {"H": 92}}, {"branches": 2, "range_cm-1": [3239, 3258], "kinetic_energy_percent": {"H": 93}}], "zero_point_energy_meV_per_atom": 219.4, "vibrational_free_energy_meV_per_atom": {"50 K": 219, "100 K": 218, "200 K": 212, "298 K": 203, "600 K": 156, "1000 K": 59}, "vibrational_entropy_J_per_K_mol_atoms": {"50 K": 1.4, "100 K": 3.7, "200 K": 7.4, "298 K": 10.6, "600 K": 18.9, "1000 K": 27.6}, "isochoric_heat_capacity_J_per_K_mol_atoms": {"50 K": 2.3, "100 K": 4.2, "200 K": 6.8, "298 K": 9.1, "600 K": 14.9, "1000 K": 19.0}, "isochoric_specific_heat_at_298_K_J_per_g_K": 0.886, "mean_on_site_force_constant_N_per_m": {"C": 797, "H": 228, "O": 452, "N": 914, "Br": 35}, "rms_displacement_along_one_axis_at_298_K_Å": null, "rms_displacement_along_one_axis_at_0_K_Å": null, "rms_displacement_by_axis_at_298_K_Å": null}, "structure": {"cell": {"a": 5.027, "b": 9.127, "c": 9.268, "alpha": 77.19, "beta": 87, "gamma": 72.96}, "sites": [["C", "2i", 0.0803, 0.066, 0.2636], ["C", "2i", 0.0811, 0.8029, 0.3842], ["C", "2i", 0.1232, 0.1884, 0.7154], ["C", "2i", 0.1276, 0.9263, 0.8344], ["C", "2i", 0.1359, 0.6464, 0.9636], ["C", "2i", 0.1827, 0.9309, 0.3723], ["C", "2i", 0.2292, 0.0555, 0.8237], ["C", "2i", 0.2469, 0.7834, 0.9503], ["H", "2i", 0.0905, 0.3186, 0.0268], ["H", "2i", 0.0569, 0.4246, 0.7026], ["H", "2i", 0.1604, 0.1653, 0.2581], ["H", "2i", 0.1593, 0.6983, 0.47], ["H", "2i", 0.1823, 0.6023, 0.8618], ["H", "2i", 0.2333, 0.5548, 0.058], ["H", "2i", 0.3152, 0.3488, 0.5978], ["H", "2i", 0.3404, 0.9249, 0.4506], ["H", "2i", 0.3678, 0.31, 0.7845], ["H", "2i", 0.3892, 0.0507, 0.8996], ["O", "2i", 0.4346, 0.7793, 0.0324], ["N", "2i", 0.2262, 0.3248, 0.7019], ["Br", "2i", 0.3584, 0.3933, 0.3466]], "relaxed_in": "r²SCAN+rVV10", "starting_structure": "a measured one from the Crystallography Open Database"}, "ground_state": {"method": "r²SCAN+rVV10", "program": "dft", "energy_above_hull_meV_per_atom": 156, "magnetic_order": "none"}, "notes_on_the_results": {"notes": ["The mode of 22 cm⁻¹ at q = (0, 1/2, 1/2) is within the calculation's noise of zero, and so might be imaginary.", "The zone's boundary is listed only where a wave doubles the cell. The softest mode there has 45% of its kinetic energy on C and 36% on Br.", "A mode at Γ or on the zone's boundary is too soft, beside the calculation's noise, to be sure of its frequency or that it's real, so the displacements are unsettled and may be far off, and the sums at 50 to 200 K are less sure than the rest.", "The remaining notes are on the crystal's structure and ground state.", "Its volume ends 6% smaller than in the measured structure from which it began. The calculation leaves out thermal and zero-point expansion."]}, "run_times": {"this_property": ["r²SCAN+rVV10 single point, 568 runs: from 5 s (42 atoms, 48 k-points) to 86 s (84 atoms, 24 k-points) on 16 vCPUs, summing to 2.9 h.", "r²SCAN DFPT permittivity and Born charges with their ground state (42 atoms, 48 k-points, further k-points of its own for the field's response): 16 s on 16 vCPUs (AMD EPYC).", "phonopy, phonon spectrum and thermal properties from given force constants (42 atoms): 22 s on 4 vCPUs (AMD EPYC).", "phonopy, phonon density of states from given force constants (42 atoms): 7 s on 4 vCPUs (AMD EPYC).", "phonopy, phonon dispersion from given force constants (42 atoms): 2 s on 4 vCPUs (AMD EPYC).", "Together these used 46 vCPU-hours."]}}